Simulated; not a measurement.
{"formula": "Y4ScS5", "space_group": "I4/mmm", "property": "plasma frequency and Fermi velocity", "method": {"name": "r²SCAN", "program": "The DFT code and BoltzTraP2 26.3.1", "known_error": "In our tests on 28 metals, its plasma frequencies missed the measured ones by 13% in the median and were mostly too high, most of all in the magnets Fe and FeSn, at 1.7 and 2.6 times the measured."}, "notes": ["BoltzTraP2 interpolated the bands from 641 irreducible k-points. The sums over the Fermi surface are at 300 K, without spin–orbit coupling. The plasma frequency is Drude's, unscreened. All electrons are taken to have one mean free path λ, which isn't calculated. Correlations that make electrons heavier are left out."], "structure": {"cell": {"a": 3.874, "c": 27.309}, "sites": [["Y", "4e", 0, 0, 0.1985], ["Y", "4e", 0, 0, 0.401], ["Sc", "2a", 0, 0, 0], ["S", "2b", 0, 0, 0.5], ["S", "4e", 0, 0, 0.0966], ["S", "4e", 0, 0, 0.2999]], "relaxed_in": "r²SCAN", "starting_structure": "a calculated one from the Alexandria database"}, "values": {"plasma_frequency_eV": 6.2, "rms_fermi_velocity_1e5_m_per_s": 7.99, "resistivity_times_mean_free_path_1e-16_ohm_m2": 10.8, "lowest_plasma_frequency_eV": 5.99, "highest_plasma_frequency_eV": 6.3, "resistivity_times_mean_free_path_along_best_axis_1e-16_ohm_m2": 10.3, "resistivity_times_mean_free_path_along_worst_axis_1e-16_ohm_m2": 12.2}, "ground_state": {"method": "r²SCAN", "program": "dft", "energy_above_hull_meV_per_atom": 22, "magnetic_order": "none"}, "notes_on_the_results": {"notes": ["The plasma frequency is 6.30 eV in the ab plane and 5.99 along c, with a root mean square of 6.20. On their own k-mesh, these sums have 0.47 states per eV and atom at the Fermi level.", "The resistivity times λ is 10.3 × 10⁻¹⁶ Ω m² in the ab plane and 12.2 along c, with a harmonic mean of 10.8."]}, "run_times": {"this_property": ["r²SCAN single point with band energies (10 atoms, 200 k-points, bands at 51 k-points): 15 s on 4 vCPUs (AMD EPYC).", "r²SCAN single point with band energies, 6 runs (10 atoms, 200 k-points): from 8 s (bands at 119 k-points) to 14 s (bands at 320 k-points) on 16 vCPUs (AMD EPYC), summing to 69 s.", "BoltzTraP2, band interpolation and Boltzmann transport, 4 runs (10 atoms, 10 bands): from 12 s (51 irreducible k-points) to 13 s (641 irreducible k-points) on 4 vCPUs (AMD EPYC), summing to 50 s.", "Together these used 23 vCPU-minutes."]}}